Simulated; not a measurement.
{"formula": "BaAuGa2Si", "space_group": "Imm2", "property": "plasma frequency and Fermi velocity", "method": {"name": "r²SCAN", "program": "The DFT code and BoltzTraP2 26.3.1", "known_error": "In our tests on 28 metals, its plasma frequencies missed the measured ones by 13% in the median and were mostly too high, most of all in the magnets Fe and FeSn, at 1.7 and 2.6 times the measured."}, "notes": ["BoltzTraP2 interpolated the bands from 724 irreducible k-points. The sums over the Fermi surface are at 300 K, without spin–orbit coupling. The plasma frequency is Drude's, unscreened. All electrons are taken to have one mean free path λ, which isn't calculated. Correlations that make electrons heavier are left out."], "structure": {"cell": {"a": 4.534, "b": 4.514, "c": 10.657}, "sites": [["Ba", "2a", 0, 0, 0], ["Au", "2b", 0, 0.5, 0.2459], ["Ga", "2a", 0, 0, 0.384], ["Ga", "2b", 0, 0.5, 0.7543], ["Si", "2a", 0, 0, 0.6263]], "relaxed_in": "r²SCAN", "starting_structure": "a calculated one from the Alexandria database"}, "values": {"plasma_frequency_eV": 4.49, "rms_fermi_velocity_1e5_m_per_s": 7.07, "resistivity_times_mean_free_path_1e-16_ohm_m2": 18.2, "lowest_plasma_frequency_eV": 3.48, "highest_plasma_frequency_eV": 4.95, "resistivity_times_mean_free_path_along_best_axis_1e-16_ohm_m2": 15.1, "resistivity_times_mean_free_path_along_worst_axis_1e-16_ohm_m2": 27.2}, "ground_state": {"method": "r²SCAN", "program": "dft", "energy_above_hull_meV_per_atom": 57, "magnetic_order": "none"}, "notes_on_the_results": {"notes": ["The plasma frequency is 4.95 eV along b, 4.88 along a and 3.48 along c, with a root mean square of 4.49. On their own k-mesh, these sums have 0.34 states per eV and atom at the Fermi level.", "The resistivity times λ is 15.1 × 10⁻¹⁶ Ω m² along b, 16.2 along a and 27.2 along c, with a harmonic mean of 18.2."]}, "run_times": {"this_property": ["r²SCAN single point with band energies, 4 runs (5 atoms, 432 k-points): from 21 s (bands at 110 k-points) to 38 s (bands at 320 k-points) on 4 vCPUs (AMD EPYC), summing to 2.0 min.", "r²SCAN single point with band energies (5 atoms, 432 k-points, bands at 724 k-points): 10 s on 16 vCPUs (AMD EPYC).", "BoltzTraP2, band interpolation and Boltzmann transport, 3 runs (5 atoms): from 8 s (3 bands, 110 irreducible k-points) to 10 s (4 bands, 724 irreducible k-points) on 4 vCPUs (AMD EPYC), summing to 27 s.", "Together these used 13 vCPU-minutes."]}}